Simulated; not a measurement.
{"property": "XPS core-level shifts at a defect", "host": "β-Si₃N₄", "formula": "Si3N4", "space_group": "P6_3/m", "defect": "Si on a site of N next to Si on a site of N", "symbol": "Si_N–Si_N(0)", "charge": 0, "series": ["Core-level shifts of the host's atoms around native defects in β-Si₃N₄"], "method": "Every value is calculated by DFT, and not measured, in the plane-wave PAW program VASP 6.6.1. The cell has 168 sites, on a lattice from r²SCAN in our DFT code, with one mean-value k-point, a cutoff of 410 eV and the PAW files N and Si_GW. The start is the lowest state of this charge in an earlier search of many sites, shapes and spins, in r²SCAN and HSE06. Its relaxation is in the meta-GGA r²SCAN, as a closed shell. That state's bonds, charges and core levels are used to choose at most three atoms, within 5.5 Å of the defect. On that structure, r²SCAN, the screened hybrid HSE06 and the GGA PBEsol give each one's binding energy as the difference of two total energies (ΔSCF), without and with a whole core hole. Its electron leaves the cell, the valence electrons relax, and the atoms and the other core electrons are held. The hole has no spin, and there is no spin–orbit coupling. Such an energy holds a constant of the PAW file, so only its shift is given, from a reference in the same supercell. Our own code aligns each cell with the perfect one by its far atoms' core levels, and takes out the potential of a charged defect's images, as Kumagai and Oba's point charges (Phys. Rev. B 89, 195205) in the crystal's calculated static permittivity. Bader charges are from critic2, with the smooth valence density summed in the whole density's basins, so they can differ from all-electron ones. The warm-ups start from neutral atoms' density, which in a charged cell draws a harmless warning from VASP's mixer (BRMIX).", "definitions": "A positive shift is to a higher binding energy. It's that between two peaks of one sample, with one Fermi level, in the limit of few defects. A defect that moves the Fermi level also moves all the peaks together, which isn't counted. A charged defect's own potential is counted, with no screening by free carriers or by a nearby defect of the other sign. The initial-state part is from the Kohn–Sham core level in the ground state, and the screening part is the rest, which is negative where the electrons screen the hole better than at the reference. The final state is the one that an SCF with a closed shell reached, and there are no satellites, widths or intensities. Few atoms lie beside a dilute defect, so a shift doesn't show that its peak could be seen. A small v is a vacancy.", "lab_check": "This method missed its lab check, whose mark was a mean miss of 25%. On 36 shifts of a host's atom with one or two known bonds changed, r²SCAN's mean miss was 0.63 eV, or 56% of the measured shifts' mean size (59% in HSE06 and 52% in PBEsol). Of the 34 that were measured at 0.3 eV or more, it gave 33 the right sign and 1 almost no shift, but it gave the smaller shift of Si–H in silicon the wrong sign. All are lines of O, C, Si, Ge or As, so no metal's line was checked, and none was measured at a lone defect in a bulk crystal. They are of the same bond at a surface, at an interface or in a film, where its strain, screening and charge differ. Our shift was too large in 13 of the 14 where our defect was charged (mostly O–H), and too small in 15 of the 22 where it was neutral. On 6 shifts between two forms of a guest, mostly in heavily doped or implanted samples, r²SCAN's mean miss was 2.55 eV (89%), with every sign right. Most of that miss is from two shifts in SiO₂ between forms of opposite charge, which it made about 2.5 times too large.", "known_error": "In our tests in r²SCAN, a cell about twice as large moved 35 shifts at 16 charged defects by a mean 0.02 eV (1.5% of their mean size) and at most 0.08, and 12 shifts at 6 neutral ones by a mean 0.04 eV (6%) and at most 0.15, at a deep defect in silicon. A cutoff of 600 eV with harder PAW files for the light elements moved 20 shifts by a mean 0.01 eV (0.7%). Like atoms' core levels in the perfect cells differ by up to 0.04 eV, and mostly by under 0.01, so a shift of under 0.1 eV means little. Searching 61 defects again, with three times the random moves, found a lower state at 7 of their 183 stable charges (4%).", "notes": ["In our tests on a few gas molecules, the frozen core of this PAW file for Si made Si 2p shifts about 10% larger than all-electron ΔSCF's in PySCF with bonds to F or Cl, and about 20% with bonds to O."], "lines": [{"line": "Si 2p", "atom": "Si2", "which": "part of the defect itself, on no site of Si's own or sharing one", "neighbours_in_r²SCAN": "4 Si at 2.17 to 2.25 Å", "against": "the line of Si in the perfect crystal", "shift_eV": {"r²SCAN": -4.34, "HSE06": -4.26, "PBEsol": -3.95}, "agreement_between_methods": "The three methods agree on the sign. They span 0.39 eV, or 9% of their mean size.", "parts_in_r²SCAN_eV": {"initial_state": -3.54, "screening": -0.8}, "alignment_and_images_included_in_r²SCAN_eV": 0.15, "reference_sites_in_r²SCAN": [{"neighbours": "4 N at 1.73 to 1.74 Å", "Bader_charge_e": 3.08}]}, {"line": "N 1s", "atom": "N16", "which": "of the N at and around the defect, the one with the largest initial-state shift, which is on or near a site of its own, 3.1 Å from the nearest part of the defect", "neighbours_in_r²SCAN": "3 Si at 1.76 Å", "against": "the line of N on the same kind of site in the perfect crystal", "shift_eV": {"r²SCAN": 0.34, "HSE06": 0.35, "PBEsol": 0.32}, "shift_from_the_mean_line_of_all_its_sites_eV": {"r²SCAN": 0.04, "HSE06": 0.05, "PBEsol": 0.04}, "agreement_between_methods": "The three methods agree on the sign. They span 0.03 eV, or 9% of their mean size.", "parts_in_r²SCAN_eV": {"initial_state": 0.56, "screening": -0.22}, "alignment_and_images_included_in_r²SCAN_eV": 0.15, "reference_sites_in_r²SCAN": [{"share": 0.75, "neighbours": "3 Si at 1.73 to 1.74 Å", "Bader_charge_e": -2.31, "shift_from_the_mean_eV": 0.1}, {"is_this_atom's": true, "share": 0.25, "neighbours": "3 Si at 1.73 Å", "Bader_charge_e": -2.31, "shift_from_the_mean_eV": -0.3}]}, {"line": "Si 2p", "atom": "Si17", "which": "of the Si at and around the defect, the one with the largest positive initial-state shift, which is on or near a site of its own, 3.6 Å from the nearest part of the defect", "neighbours_in_r²SCAN": "4 N at 1.74 to 1.76 Å", "against": "the line of Si in the perfect crystal", "shift_eV": {"r²SCAN": 0.21, "HSE06": 0.22, "PBEsol": 0.2}, "agreement_between_methods": "The three methods agree on the sign. They span 0.02 eV, or 10% of their mean size.", "parts_in_r²SCAN_eV": {"initial_state": 0.25, "screening": -0.04}, "alignment_and_images_included_in_r²SCAN_eV": 0.15, "reference_sites_in_r²SCAN": [{"neighbours": "4 N at 1.73 to 1.74 Å", "Bader_charge_e": 3.08}]}], "structure_in_r²SCAN": {"shape": "One Si lies 0.33 Å from a 3-fold site of N, with 4 Si at 2.17 to 2.25 Å. One Si lies 0.33 Å from a 3-fold site of N, with 4 Si at 2.17 to 2.25 Å. Those two atoms are 2.25 Å apart. The site of N that holds Si is of kind 2 of 2, which has 3 Si at 1.73 Å in the perfect crystal. The site of N that holds Si is of kind 2 of 2, which has 3 Si at 1.73 Å in the perfect crystal.", "largest_force_eV_per_Å": 0.02, "triplet_above_the_closed_shell_at_this_structure_and_k_point_eV": 4.14, "nearest_and_most_shifted_atoms": {"columns": "atom, x, y and z (Å from the defect's middle), and initial-state shift (eV; N 1s and Si 2p) from its own site in the perfect crystal, or for one of the defect's own atoms from its reference", "rows": ["Si1 0.000 0.000 1.124 -3.54", "Si2 0.000 0.000 -1.124 -3.54", "Si3 -0.213 -2.137 1.428 -0.71", "Si4 -1.744 1.255 1.428 -0.70", "Si5 1.958 0.884 1.428 -0.70", "Si6 1.957 0.885 -1.434 -0.70", "Si7 -0.213 -2.137 -1.435 -0.70", "Si8 -1.744 1.254 -1.434 -0.70", "N9 1.447 -2.606 1.445 -0.10", "N10 1.534 2.556 1.446 -0.10", "N11 -2.981 0.053 1.446 -0.10", "N12 1.446 -2.611 -1.457 -0.10", "N13 -2.985 0.055 -1.457 -0.10", "N14 1.539 2.558 -1.457 -0.10", "N15 0.000 0.000 4.193 +0.55", "N16 0.000 0.001 -4.212 +0.56", "Si17 -0.208 -1.747 -4.313 +0.25"]}, "primitive_cell_Å": ["0.0000 0.0000 -2.9061", "3.8027 -6.5865 0.0000", "-7.6055 0.0000 0.0000"], "supercell_matrix": [[0, 2, 1], [0, 1, -1], [-4, -1, 0]], "nearest_image_Å": 13.2}, "run_times": ["r²SCAN relaxation in VASP, with core levels and a triplet's single point (168 atoms): 512 s on 16 vCPUs (AMD EPYC).", "r²SCAN relaxation of the perfect cell in VASP, with core levels and Bader charges (168 atoms): 447 s on 16 vCPUs (AMD EPYC).", "r²SCAN single point in VASP, and its Bader charges in critic2, 2 runs (168 atoms): 212 to 265 s each on 16 vCPUs (AMD EPYC).", "r²SCAN single points without a core hole and with each, in VASP, from a semilocal warm-up, 3 runs (168 atoms): 382 to 1,289 s each on 16 vCPUs (AMD EPYC, Intel Xeon).", "HSE06 single point without a core hole, in VASP, from a semilocal warm-up, 2 runs (168 atoms): 684 to 983 s each on 16 vCPUs (Intel Xeon).", "HSE06 single point with a core hole, in VASP, from a semilocal warm-up, 6 runs (168 atoms): 758 to 1,290 s each on 16 vCPUs (AMD EPYC, Intel Xeon).", "PBEsol single points without a core hole and with each, in VASP, from a semilocal warm-up, 3 runs (168 atoms): 148 to 382 s each on 16 vCPUs (AMD EPYC, Intel Xeon).", "PBEsol single point without a core hole, in VASP, from a semilocal warm-up (168 atoms): 168 s on 16 vCPUs (AMD EPYC)."]}